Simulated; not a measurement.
{"formula": "RbBaTaS4", "space_group": "P2_1/m", "property": "electric field gradients and quadrupole couplings", "method": {"name": "r²SCAN+rVV10", "program": "dft", "known_error": "In our tests on 74 crystals, 83 quadrupole couplings of various elements lay typically 10% from the measured ones, and within 25% four times in five, though small ones can be far off."}, "notes": ["The gradients are for atoms at rest. Vzz is the tensor's principal value of largest size. A coupling is the size of eQVzz/h, for the isotope's tabulated quadrupole moment Q (Stone, IAEA, INDC(NDS)-0833, 2021). A site's number counts its element's sites in the structure's order.", "Spin–orbit coupling is left out, which can move the gradients at and beside Ta. In our tests it moved some heavy elements' by next to nothing, and Bi's in Bi₂Se₃ by over half.", "The remaining notes are on the crystal's structure and ground state.", "The gap in r²SCAN+rVV10 is typically 20 to 30% too narrow, by our tests."], "caution": "Some of these results are doubtful; see the notes after them.", "structure": {"cell": {"a": 7.17, "b": 6.938, "c": 9.102, "beta": 108.06}, "sites": [["Rb", "2e", 0.2034, 0.25, 0.4271], ["Ba", "2e", 0.27, 0.25, 0.9511], ["Ta", "2e", 0.7013, 0.25, 0.7977], ["S", "2e", 0.8771, 0.25, 0.0535], ["S", "2e", 0.9035, 0.25, 0.6491], ["S", "4f", 0.5028, 0.0072, 0.249]], "relaxed_in": "r²SCAN+rVV10", "starting_structure": "a calculated one from the Alexandria database"}, "values": {"sites": {"Rb": {"Vzz_1e21_V_per_m2": 1.08, "asymmetry": 0.53, "Vzz_axis": "at 81° to its shortest bond (to S)", "isotope": "87Rb", "quadrupole_coupling_size_MHz": 3.49, "highest_NQR_line_MHz": 1.82}, "Ba": {"Vzz_1e21_V_per_m2": -5.65, "asymmetry": 0.93, "isotope": "137Ba", "quadrupole_coupling_size_MHz": 32.2, "highest_NQR_line_MHz": 18.3}, "Ta": {"Vzz_1e21_V_per_m2": -10.1, "asymmetry": 0.23, "isotope": "181Ta", "quadrupole_coupling_size_MHz": 772, "highest_NQR_line_MHz": 165}, "S1": {"Vzz_1e21_V_per_m2": -1.21, "asymmetry": 0.56, "isotope": "33S", "quadrupole_coupling_size_MHz": 2.04, "highest_NQR_line_MHz": 1.07}, "S2": {"Vzz_1e21_V_per_m2": -1.0, "asymmetry": 0.44, "isotope": "33S", "quadrupole_coupling_size_MHz": 1.68, "highest_NQR_line_MHz": 0.869}, "S3": {"Vzz_1e21_V_per_m2": -1.57, "asymmetry": 0.24, "isotope": "33S", "quadrupole_coupling_size_MHz": 2.64, "highest_NQR_line_MHz": 1.33}}}, "ground_state": {"method": "r²SCAN+rVV10", "program": "dft", "energy_above_hull_meV_per_atom": 22, "magnetic_order": "none"}, "notes_on_the_results": {"notes": ["Where the asymmetry is near 1, Vzz's sign and axis say little.", "The remaining notes are on the crystal's structure and ground state.", "The crystal lies 22 meV per atom above another structure of this formula, one from the Materials Project in space group Pnma."]}, "run_times": {"this_property": ["r²SCAN+rVV10 single point with electric field gradients (14 atoms, 96 k-points): 19 s on 16 vCPUs (Intel Xeon)."]}}